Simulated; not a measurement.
{"formula": "Ba3TaAs3O", "space_group": "Pnma", "property": "electric field gradients and quadrupole couplings", "method": {"name": "r²SCAN+rVV10", "program": "dft", "known_error": "In our tests on 74 crystals, 83 quadrupole couplings of various elements lay typically 10% from the measured ones, and within 25% four times in five, though small ones can be far off."}, "notes": ["The gradients are for atoms at rest. Vzz is the tensor's principal value of largest size. A coupling is the size of eQVzz/h, for the isotope's tabulated quadrupole moment Q (Stone, IAEA, INDC(NDS)-0833, 2021). A site's number counts its element's sites in the structure's order.", "Spin–orbit coupling is left out, which can move the gradients at and beside Ta. In our tests it moved some heavy elements' by next to nothing, and Bi's in Bi₂Se₃ by over half.", "The remaining notes are on the crystal's structure and ground state.", "The gap in r²SCAN+rVV10 is typically 20 to 30% too narrow, by our tests."], "values": {"sites": {"Ba1": {"Vzz_1e21_V_per_m2": -7.84, "asymmetry": 0.24, "isotope": "137Ba", "quadrupole_coupling_size_MHz": 44.8, "highest_NQR_line_MHz": 22.6}, "Ba2": {"Vzz_1e21_V_per_m2": -6.29, "asymmetry": 0.54, "isotope": "137Ba", "quadrupole_coupling_size_MHz": 35.9, "highest_NQR_line_MHz": 18.8}, "Ta": {"Vzz_1e21_V_per_m2": 10.1, "asymmetry": 0.62, "isotope": "181Ta", "quadrupole_coupling_size_MHz": 777, "highest_NQR_line_MHz": 160}, "As1": {"Vzz_1e21_V_per_m2": -5.38, "asymmetry": 0.14, "Vzz_axis": "towards a neighbouring Ta", "isotope": "75As", "quadrupole_coupling_size_MHz": 40.5, "highest_NQR_line_MHz": 20.3}, "As2": {"Vzz_1e21_V_per_m2": -7.99, "asymmetry": 0.38, "Vzz_axis": "towards a neighbouring Ta", "isotope": "75As", "quadrupole_coupling_size_MHz": 60.1, "highest_NQR_line_MHz": 30.8}, "O": {"Vzz_1e21_V_per_m2": 0.37, "asymmetry": 0.3, "isotope": "17O", "quadrupole_coupling_size_MHz": 0.232, "highest_NQR_line_MHz": 0.068}}}, "structure": {"cell": {"a": 6.747, "b": 11.113, "c": 13.498}, "sites": [["Ba", "4c", 0.2228, 0.25, 0.1267], ["Ba", "8d", 0.2433, 0.546, 0.3681], ["Ta", "4c", 0.162, 0.25, 0.545], ["As", "4c", 0.2238, 0.25, 0.3656], ["As", "8d", 0.2355, 0.5558, 0.1169], ["O", "4c", 0.3864, 0.25, 0.9464]], "relaxed_in": "r²SCAN+rVV10", "starting_structure": "a measured one from the Crystallography Open Database"}, "ground_state": {"method": "r²SCAN+rVV10", "program": "dft", "energy_above_hull_meV_per_atom": 0, "magnetic_order": "none"}, "notes_on_the_results": {"notes": ["By Löwdin's projections, As1's p orbital along the axis of Vzz holds 1.31 electrons, and the two across it 1.34 each on average; As2's p orbital along the axis of Vzz holds 1.33 electrons, and the two across it 1.34 each on average. These counts move charge from anions to cations, so they compare only between sites with like neighbours, and to about 0.03 electron. In our tests an imbalance of under 0.2 electron followed the gradient poorly."]}, "run_times": {"this_property": ["r²SCAN+rVV10 single point with electric field gradients (32 atoms, 54 k-points): 39 s on 16 vCPUs (AMD EPYC).", "r²SCAN+rVV10 single point (32 atoms, 54 k-points): 51 s on 16 vCPUs (AMD EPYC).", "Together these used 24 vCPU-minutes."]}}